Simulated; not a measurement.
{"series": "Selective deposition: each precursor on a layer of BuSH [butanethiol] on bare cubic TaN(100), distorted", "what_changes": "the precursor", "about": "These values are gathered from the members' own records, and the series may have further members that aren't given here. A pair of members is compared in the methods that have both. The methods disagree on it if two put it in opposite orders, each by more than any stated margin, and it's otherwise too close to tell if one is within that margin. Signs are counted likewise. A percentage is null where the mean size is within the margin. Agreement between methods doesn't show that they're right.", "quantities": [{"quantity": "the whole precursor's adsorption energy on the full layer, in eV", "methods_and_checks": ["Plane-wave PAW DFT on slabs in the DFT code. Learned potentials proposed the structures, r²SCAN+rVV10 converged them, and any other method is a single point on those. Energies have no zero-point terms. Each member has the fastest of its searched reactions, by transition-state theory at 250 °C and 10 Pa, so the sort can change along the series. A product can fall back until its by-product leaves, or until a further step uses it up, which is assumed to take a second. An H atom that splits off an arriving molecule on a metal is assumed not to return. The layer is one packing in a small periodic cell, on an ideal slab, and a missing molecule repeats in every cell. A real layer has a range of gaps, and boundaries and dirt, and can spread aside to make room. A co-reactant can also change it, as by hydrolysing a silane's remaining ligands. So these numbers don't say whether a real film grows. No barrier in a layer has been checked against a measurement. Forty cases on layers were searched again, from another seed and with twice the effort. In r²SCAN+rVV10, 76 bound states moved by 0.06 eV on average (5% of the binding), and three were lower by 0.2 to 0.9 eV. 126 reactions' tops moved by 0.15 eV (13% of their mean distance from the gas's level): 12 were lower by 0.2 to 1.3 eV, and 14 higher by 0.2 to 1.0. So the fastest rate at 250 °C moved over a hundredfold on 17 of 75 faces. Both searches share their potentials and their rules for sites, and can miss the same path. These are calculated steps on ideal slabs, and no forecast of whether or where a film grows, even where the methods agree. A rule that we built on such steps called 22 of 50 published cases of selective deposition rightly (44%), where always saying “no selectivity” gets 25. Our TaN(100) has only three planes, which may be too few. "], "members": [{"member": "Hf(NMe₂)₄ [tetrakis(dimethylamido)hafnium]", "r²SCAN+rVV10": -0.54, "rev-vdW-DF2": -0.46, "optB88-vdW": -0.72}, {"member": "HfCl₄ [hafnium tetrachloride]", "r²SCAN+rVV10": -0.33, "rev-vdW-DF2": -0.27, "optB88-vdW": -0.42}, {"member": "MoO₂Cl₂ [dichlorodioxomolybdenum]", "r²SCAN+rVV10": -0.4, "rev-vdW-DF2": -0.4, "optB88-vdW": -0.53}, {"member": "Ru(EtCp)₂ [bis(ethylcyclopentadienyl)ruthenium]", "r²SCAN+rVV10": -0.54, "rev-vdW-DF2": -0.47, "optB88-vdW": -0.71}, {"member": "Ta(NMe₂)₅ [pentakis(dimethylamido)tantalum]", "r²SCAN+rVV10": -0.67, "rev-vdW-DF2": -0.57, "optB88-vdW": -0.9}]}, {"quantity": "the energy of the fastest reaction's top on the full layer, from the reactants, in eV"}, {"quantity": "the whole precursor's adsorption energy on the layer with one molecule missing, in eV", "methods_and_checks": ["Plane-wave PAW DFT on slabs in the DFT code. Learned potentials proposed the structures, r²SCAN+rVV10 converged them, and any other method is a single point on those. Energies have no zero-point terms. Each member has the fastest of its searched reactions, by transition-state theory at 250 °C and 10 Pa, so the sort can change along the series. A product can fall back until its by-product leaves, or until a further step uses it up, which is assumed to take a second. An H atom that splits off an arriving molecule on a metal is assumed not to return. The layer is one packing in a small periodic cell, on an ideal slab, and a missing molecule repeats in every cell. A real layer has a range of gaps, and boundaries and dirt, and can spread aside to make room. A co-reactant can also change it, as by hydrolysing a silane's remaining ligands. So these numbers don't say whether a real film grows. No barrier in a layer has been checked against a measurement. Forty cases on layers were searched again, from another seed and with twice the effort. In r²SCAN+rVV10, 76 bound states moved by 0.06 eV on average (5% of the binding), and three were lower by 0.2 to 0.9 eV. 126 reactions' tops moved by 0.15 eV (13% of their mean distance from the gas's level): 12 were lower by 0.2 to 1.3 eV, and 14 higher by 0.2 to 1.0. So the fastest rate at 250 °C moved over a hundredfold on 17 of 75 faces. Both searches share their potentials and their rules for sites, and can miss the same path. These are calculated steps on ideal slabs, and no forecast of whether or where a film grows, even where the methods agree. A rule that we built on such steps called 22 of 50 published cases of selective deposition rightly (44%), where always saying “no selectivity” gets 25. Our TaN(100) has only three planes, which may be too few. "], "members": [{"member": "Hf(NMe₂)₄ [tetrakis(dimethylamido)hafnium]", "r²SCAN+rVV10": -0.78, "rev-vdW-DF2": -0.67, "optB88-vdW": -1.02}, {"member": "HfCl₄ [hafnium tetrachloride]", "r²SCAN+rVV10": -0.43, "rev-vdW-DF2": -0.38, "optB88-vdW": -0.57}, {"member": "Ru(EtCp)₂ [bis(ethylcyclopentadienyl)ruthenium]", "r²SCAN+rVV10": -0.75, "rev-vdW-DF2": -0.63, "optB88-vdW": -0.92}, {"member": "Ta(NMe₂)₅ [pentakis(dimethylamido)tantalum]", "r²SCAN+rVV10": -0.83, "rev-vdW-DF2": -0.67, "optB88-vdW": -1.06}]}, {"quantity": "the energy of the fastest reaction's top on the layer with one molecule missing, from the reactants, in eV"}]}